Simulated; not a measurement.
{"formula": "Sr5Bi2O2", "space_group": "P4/mmm", "property": "Bader charges", "method": {"name": "r²SCAN+rVV10, with Bader's analysis of the density", "program": "our DFT code", "known_error": "In our tests on over 100 crystals, our DFT code's and VASP's mean charges of an element differed by 0.01 e in the median, and by about 0.3 e at most, in perchlorates, where our DFT code's match a calculation with all the electrons."}, "notes": ["A Bader charge is not an oxidation state: in a salt it's usually smaller, and in an alloy it also counts how the atoms share the space.", "Our own script averages the atoms' charges, and gives any maximum of the density on a bond between two like atoms of a non-metal or metalloid to those atoms.", "The values leave out spin–orbit coupling.", "The remaining notes are on the crystal's structure and ground state.", "The ground state's two gaps alone don't show whether spin–orbit coupling has inverted the bands.", "Without spin–orbit coupling, the gap in r²SCAN+rVV10 of a compound of Pb, Bi or Po can be far wider than the real one, as it is in PbTe and Bi₂Te₃.", "With spin–orbit coupling a gap in r²SCAN+rVV10 is usually too narrow, unless the bands are inverted, so it needn't be nearer the real one than the gap without."], "structure": {"cell": {"a": 5.063, "c": 10.015}, "sites": [["Sr", "1a", 0, 0, 0], ["Sr", "4i", 0, 0.5, 0.2794], ["Bi", "1c", 0.5, 0.5, 0], ["Bi", "1d", 0.5, 0.5, 0.5], ["O", "2g", 0, 0, 0.2404]], "relaxed_in": "r²SCAN+rVV10", "starting_structure": "a calculated one from the Alexandria database"}, "values": {"mean_charges_e": {"Sr": 1.42, "Bi": -2.0, "O": -1.55}, "mean_basin_volumes_Å3": {"Sr": 20.2, "Bi": 58.3, "O": 19.6}}, "ground_state": {"method": "r²SCAN+rVV10", "program": "our DFT code", "energy_above_hull_meV_per_atom": 61, "magnetic_order": "none"}, "run_times": {"this_property": ["Our DFT code, r²SCAN+rVV10 single point with Bader charges (9 atoms, 144 k-points): 13 s on 4 vCPUs (AMD EPYC)."]}}